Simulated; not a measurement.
{"material": "amorphous SiO₂/largely crystalline HfO₂ with an oxide layer of Th, at 3.6×10¹⁴ cations/cm²", "family": "thinner and thicker dipole layers between amorphous silica and largely crystalline hafnia", "design": {"dopant": "Th", "codopant": null, "share": 50, "cations": 4}, "added_cations_1e14_per_cm2": {"Th": 3.63}, "method": "Learned potentials made this structure. NEP89 quenched the two films, and PET-MAD relaxed them, and then, with every mass set to 25 u, melted the middle of the stack at 5000 K, held it at 3200 K for 4.5 ps, cooled it to 1400 K in 9 ps and then to 100 K, and relaxed it. r²SCAN at 500 eV (PAW, Γ point, dipole correction) then relaxed it for up to 12 steps, towards 0.12 eV/Å. Atoms tagged 0 stayed where the potentials put them, and those tagged 2 moved as one body. The undoped stacks' and crystalline oxides' values were calculated beforehand in the DFT code, with the same PAW files. A threshold shift is the vacuum step of a blank, which is the same stack with a layer of HfO₂, less this stack's. The blank's layer has as many cations as this one. What HSE06 adds to the blank is taken from a blank with eight. No cell was tested for whether bonds still join the silica to the hafnia.", "check_against_measurements": "At this dose the method failed its check. With La, Al and Y, mean shifts from the blank were 0.165 V off, where predicting no shift gives 0.166, though the three came out in the measured order. From the stack with no layer, which wasn't the check's zero, they were 0.05 V off. The measured values were interpolated or scaled from other doses, and the other elements and quantities are unchecked at this one. No measured shift was compared for Th.", "limits": "There is no silicon channel, gate metal or fixed charge, and the layer was put at the interface by hand. The potentials have no explicit long-range electrostatics. PET-MAD's energies favour large dipoles more than r²SCAN's do, so it probably exaggerates differences between layers. The slab's free faces can set its gap. The melt's height is fixed by an assumed volume for each oxide, which the added thickness mostly repeats.", "note": "This is one small glass. Its step scatters from glass to glass by 0.6 to 1.2 V, depending on the layer, so only the mean of many is a prediction. A state's shares are as the DFT code divides it among the atoms, and another division would give other shares.", "zero_of_the_shifts": "The blank only adds HfO₂ to HfO₂, which should shift nothing, yet its vacuum step lies 0.21 ± 0.05 V from that of the stack with no layer, for an unknown cause. So the zero of these shifts is unsure by about that much, and those from the blank were mostly more negative than the measured ones.", "threshold_shift_of_all_cells_V": {"mean": -0.391, "standard_error": 0.071, "cells": 128, "mean_from_the_stack_with_no_layer": -0.178}, "r2SCAN": {"vacuum_step_hafnia_less_silica_eV": -1.864, "slab_gap_eV": 3.728, "highest_filled_state_shares": {"O": 0.94, "Si": 0.01, "Hf": 0.01, "Th": 0.04}, "lowest_empty_state_shares": {"O": 0.4, "Si": 0.0, "Hf": 0.6, "Th": 0.0}, "threshold_shift_V": 1.172, "largest_force_left_eV_per_angstrom": 0.11, "dopants": {"Th": {"effective_coordination_number": 5.28, "oxygen_bond_angstrom": 2.321, "share_of_its_oxygens_on_Si": 0.59, "share_of_its_oxygens_on_Hf": 0.41}}, "Si_O_Si_bridges": 41, "oxygens_on_one_Si": 14, "O_O_bonds": 0}, "structure_from_the_learned_potentials": {"cell_angstrom": [10.5, 10.5, 28.0], "elements": "O Si O O Si O O O O O O O Si Si O O Si Si O O Si O O O O O O Si Si O Si Si O Si Si Si O Si O O O Si Si O O O O O Si Si O O Si Si O O O O O O Si O O O O Si O O O O Si O O O O Hf O O Hf O O O O O O O Hf O O O O O O Hf O O O O Hf O O O Hf Hf O O Hf Hf O O O O O O O O Hf O Hf O Hf Hf O Hf O Hf O Hf O Hf Hf O Hf O O Hf O Hf Hf O O Hf O Hf Th O O Th O Th O O O Th O O", "tags": "111010100010011100000100100111111011000101011111000100100001010010110010122222112211112221212122112212111122211111121222122221212111212122211211111111111111", "positions_angstrom": [[8.061, 5.496, 11.405], [9.332, 6.276, 12.131], [6.685, 10.201, 11.697], [10.174, 3.996, 5.157], [2.69, 9.647, 11.635], [6.128, 1.006, 5.635], [1.115, 9.241, 11.79], [4.032, 7.667, 8.258], [0.287, 7.834, 7.473], [8.171, 8.088, 7.823], [3.508, 9.573, 13.022], [9.475, 1.37, 5.548], [5.433, 10.312, 6.529], [3.842, 4.359, 9.479], [9.906, 8.667, 9.784], [9.385, 0.009, 11.583], [9.619, 8.668, 8.223], [2.504, 10.096, 6.791], [2.319, 4.42, 5.536], [2.261, 8.677, 5.989], [0.765, 8.012, 5.929], [6.791, 6.94, 9.859], [1.303, 0.606, 6.418], [10.314, 9.224, 5.318], [7.858, 1.74, 12.678], [5.412, 8.695, 6.212], [7.575, 3.194, 5.459], [1.461, 2.603, 15.348], [7.317, 8.925, 15.391], [3.372, 2.935, 10.061], [6.438, 5.735, 10.923], [7.92, 0.693, 11.405], [0.14, 4.594, 9.631], [4.936, 7.294, 6.954], [4.094, 1.721, 10.818], [1.193, 5.781, 10.161], [6.409, 2.52, 7.762], [6.594, 1.3, 8.823], [6.242, 6.45, 7.401], [5.38, 4.77, 9.895], [8.523, 5.543, 8.381], [10.059, 9.071, 11.35], [10.264, 0.127, 6.202], [7.88, 1.234, 9.815], [1.64, 7.155, 9.362], [3.282, 6.507, 13.976], [2.733, 5.222, 10.414], [5.551, 5.761, 12.237], [9.132, 2.937, 5.866], [0.816, 5.0, 5.789], [6.099, 10.469, 8.012], [0.377, 6.082, 11.538], [6.217, 2.586, 6.136], [9.75, 4.507, 8.255], [9.352, 5.837, 13.682], [9.269, 3.171, 7.47], [0.504, 5.069, 7.387], [4.152, 6.164, 6.078], [0.719, 6.55, 5.225], [3.349, 8.601, 10.589], [3.755, 4.588, 6.308], [8.376, 7.715, 15.675], [2.544, 9.824, 8.383], [3.454, 4.271, 7.872], [1.258, 8.316, 15.717], [7.463, 6.754, 8.394], [2.933, 0.602, 10.977], [7.956, 3.747, 14.931], [3.888, 0.28, 6.388], [4.923, 3.544, 5.81], [2.816, 8.301, 9.109], [9.679, 10.195, 7.665], [4.027, 9.13, 17.226], [2.762, 2.472, 20.823], [0.036, 2.464, 21.017], [4.166, 7.713, 21.313], [2.794, 0.715, 22.774], [8.046, 0.715, 22.774], [8.444, 5.642, 15.386], [0.686, 1.375, 14.579], [0.03, 5.96, 21.022], [8.04, 4.214, 22.788], [9.265, 4.152, 19.238], [3.559, 6.01, 17.199], [0.093, 3.029, 16.261], [9.568, 5.927, 17.036], [9.413, 4.21, 21.313], [2.79, 4.212, 22.783], [0.355, 0.709, 22.832], [1.974, 3.671, 14.26], [2.753, 5.958, 20.826], [6.62, 4.45, 18.993], [8.003, 5.958, 20.827], [8.211, 5.9, 18.691], [8.012, 2.474, 20.827], [0.036, 9.458, 21.014], [6.511, 0.481, 18.862], [2.643, 2.384, 16.476], [1.504, 2.463, 22.405], [8.042, 7.711, 22.778], [9.167, 7.741, 19.087], [5.601, 7.718, 22.843], [5.29, 5.866, 18.271], [2.824, 9.157, 18.73], [3.787, 0.592, 18.93], [5.29, 2.444, 17.648], [4.166, 4.214, 21.312], [6.754, 2.466, 22.41], [5.282, 9.463, 21.021], [6.654, 7.212, 18.647], [8.206, 2.526, 17.326], [4.926, 3.865, 14.744], [3.892, 7.532, 19.271], [1.242, 1.394, 18.583], [6.879, 9.531, 16.889], [0.351, 7.712, 22.838], [6.241, 3.381, 15.995], [5.606, 0.714, 22.835], [9.418, 7.709, 21.31], [5.599, 4.214, 22.842], [8.099, 9.656, 18.644], [4.172, 0.716, 21.309], [2.79, 7.711, 22.78], [6.75, 5.963, 22.413], [5.287, 2.467, 21.02], [7.123, 2.402, 18.942], [5.279, 5.966, 21.027], [5.227, 0.359, 17.072], [2.76, 9.462, 20.825], [2.319, 5.808, 18.717], [10.325, 7.966, 16.952], [9.06, 0.936, 19.216], [1.502, 9.459, 22.405], [3.914, 4.404, 19.191], [8.012, 9.462, 20.826], [10.255, 2.642, 18.209], [0.348, 4.21, 22.839], [9.423, 0.71, 21.308], [6.752, 9.463, 22.407], [1.396, 4.045, 18.519], [9.551, 9.708, 17.27], [1.498, 5.958, 22.409], [4.268, 0.217, 15.326], [2.912, 2.484, 18.435], [8.979, 1.621, 14.731], [5.368, 1.405, 9.9], [6.52, 1.447, 15.484], [3.404, 8.358, 15.006], [4.551, 2.142, 12.325], [5.623, 0.403, 13.511], [1.372, 7.692, 18.386], [6.723, 5.409, 16.652], [8.061, 10.074, 14.53], [3.684, 4.6, 13.118], [9.225, 7.912, 12.119], [5.919, 8.602, 14.649]]}, "structure_after_r2SCAN": {"cell_angstrom": [10.5, 10.5, 28.0], "elements": "O Si O O Si O O O O O O O Si Si O O Si Si O O Si O O O O O O Si Si O Si Si O Si Si Si O Si O O O Si Si O O O O O Si Si O O Si Si O O O O O O Si O O O O Si O O O O Si O O O O Hf O O Hf O O O O O O O Hf O O O O O O Hf O O O O Hf O O O Hf Hf O O Hf Hf O O O O O O O O Hf O Hf O Hf Hf O Hf O Hf O Hf O Hf Hf O Hf O O Hf O Hf Hf O O Hf O Hf Th O O Th O Th O O O Th O O", "tags": "111010100010011100000100100111111011000101011111000100100001010010110010122222112211112221212122112212111122211111121222122221212111212122211211111111111111", "positions_angstrom": [[8.075, 5.53, 11.393], [9.348, 6.322, 12.101], [6.739, 10.226, 11.657], [10.174, 3.996, 5.157], [2.711, 9.644, 11.627], [6.128, 1.006, 5.635], [1.136, 9.251, 11.774], [4.032, 7.667, 8.258], [0.287, 7.834, 7.473], [8.171, 8.088, 7.823], [3.541, 9.565, 13.003], [9.475, 1.37, 5.548], [5.433, 10.312, 6.529], [3.841, 4.375, 9.469], [9.917, 8.66, 9.782], [9.434, 0.046, 11.546], [9.619, 8.668, 8.223], [2.504, 10.096, 6.791], [2.319, 4.42, 5.536], [2.261, 8.677, 5.989], [0.765, 8.012, 5.929], [6.784, 6.959, 9.852], [1.303, 0.606, 6.418], [10.314, 9.224, 5.318], [7.905, 1.793, 12.613], [5.412, 8.695, 6.212], [7.575, 3.194, 5.459], [1.503, 2.596, 15.274], [7.325, 8.968, 15.33], [3.362, 2.954, 10.051], [6.445, 5.762, 10.92], [7.967, 0.725, 11.368], [0.144, 4.596, 9.628], [4.936, 7.294, 6.954], [4.089, 1.741, 10.795], [1.196, 5.797, 10.132], [6.409, 2.52, 7.762], [6.594, 1.3, 8.823], [6.242, 6.45, 7.401], [5.374, 4.778, 9.915], [8.523, 5.543, 8.381], [10.08, 9.093, 11.334], [10.264, 0.127, 6.202], [7.896, 1.259, 9.785], [1.649, 7.165, 9.341], [3.23, 6.516, 13.935], [2.735, 5.237, 10.397], [5.566, 5.812, 12.232], [9.132, 2.937, 5.866], [0.816, 5.0, 5.789], [6.099, 10.469, 8.012], [0.379, 6.131, 11.496], [6.217, 2.586, 6.136], [9.75, 4.507, 8.255], [9.41, 5.884, 13.65], [9.269, 3.171, 7.47], [0.504, 5.069, 7.387], [4.152, 6.164, 6.078], [0.719, 6.55, 5.225], [3.367, 8.599, 10.581], [3.755, 4.588, 6.308], [8.403, 7.774, 15.619], [2.544, 9.824, 8.383], [3.454, 4.271, 7.872], [1.29, 8.407, 15.693], [7.463, 6.754, 8.394], [2.952, 0.603, 10.968], [8.015, 3.802, 14.864], [3.888, 0.28, 6.388], [4.923, 3.544, 5.81], [2.821, 8.309, 9.101], [9.679, 10.195, 7.665], [4.05, 9.248, 17.186], [2.764, 2.605, 20.737], [0.039, 2.597, 20.932], [4.168, 7.846, 21.228], [2.797, 0.848, 22.688], [8.048, 0.849, 22.689], [8.504, 5.701, 15.346], [0.728, 1.341, 14.552], [0.032, 6.093, 20.936], [8.042, 4.348, 22.703], [9.277, 4.28, 19.162], [3.578, 6.178, 17.089], [0.139, 3.058, 16.177], [9.629, 6.021, 16.987], [9.415, 4.344, 21.228], [2.792, 4.345, 22.698], [0.358, 0.842, 22.747], [2.0, 3.651, 14.173], [2.756, 6.091, 20.74], [6.629, 4.594, 18.927], [8.006, 6.091, 20.742], [8.232, 6.024, 18.616], [8.015, 2.607, 20.742], [0.039, 9.592, 20.929], [6.541, 0.609, 18.767], [2.692, 2.401, 16.403], [1.506, 2.596, 22.32], [8.045, 7.844, 22.693], [9.177, 7.869, 19.004], [5.604, 7.851, 22.757], [5.313, 5.997, 18.159], [2.827, 9.284, 18.655], [3.812, 0.723, 18.874], [5.311, 2.577, 17.575], [4.168, 4.348, 21.227], [6.757, 2.599, 22.324], [5.285, 9.596, 20.936], [6.672, 7.334, 18.548], [8.225, 2.657, 17.273], [4.949, 3.934, 14.678], [3.902, 7.653, 19.192], [1.268, 1.514, 18.509], [6.891, 9.616, 16.807], [0.354, 7.845, 22.752], [6.288, 3.458, 15.895], [5.608, 0.848, 22.75], [9.42, 7.842, 21.225], [5.601, 4.348, 22.756], [8.119, 9.786, 18.545], [4.174, 0.849, 21.224], [2.793, 7.844, 22.695], [6.752, 6.097, 22.328], [5.29, 2.6, 20.935], [7.121, 2.546, 18.862], [5.282, 6.099, 20.941], [5.249, 0.47, 16.995], [2.763, 9.595, 20.739], [2.338, 5.939, 18.612], [10.344, 8.076, 16.885], [9.098, 1.049, 19.138], [1.505, 9.592, 22.32], [3.926, 4.559, 19.093], [8.015, 9.595, 20.74], [10.276, 2.754, 18.135], [0.351, 4.343, 22.754], [9.425, 0.844, 21.222], [6.755, 9.596, 22.322], [1.422, 4.163, 18.413], [9.563, 9.83, 17.163], [1.501, 6.092, 22.324], [4.314, 0.227, 15.25], [2.936, 2.6, 18.351], [9.013, 1.655, 14.66], [5.365, 1.421, 9.89], [6.536, 1.514, 15.422], [3.466, 8.34, 14.996], [4.554, 2.182, 12.291], [5.633, 0.425, 13.446], [1.383, 7.813, 18.346], [6.761, 5.49, 16.569], [8.041, 10.123, 14.451], [3.692, 4.633, 13.041], [9.228, 7.955, 12.113], [5.93, 8.581, 14.614]]}, "run_times": ["melt and quench of 2 cells with the learned potential PET-MAD, 64 runs (156 atoms): 2,173 to 4,870 s each on 4 vCPUs (AMD EPYC, Intel Xeon).", "r²SCAN relaxation, 128 runs (156 atoms): 116 to 802 s each on 16 vCPUs (AMD EPYC, Intel Xeon).", "HSE06 single point, 4 runs (156 atoms): 356 to 681 s each on 16 vCPUs (AMD EPYC, Intel Xeon)."]}